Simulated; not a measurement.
{"formula": "Ti4NbRu3", "space_group": "Pmmm", "property": "Mössbauer parameters", "of": {"nucleus": "99Ru"}, "method": {"name": "r²SCAN", "program": "dft", "known_error": "In our tests its isomer shifts missed 11 measured ones by 0.06 mm/s on average, of a range of 1.9."}, "notes": ["The parameters are for atoms at rest. Velocities are for the γ ray of 89.4 keV. The coupling is eQVzz, for the excited level's tabulated quadrupole moment Q of +231 mb (Stone, IAEA, INDC(NDS)-0833, 2021). A site's number counts its element's sites in the structure's order.", "The isomer shift is against Ru metal, from the density at the nucleus by a straight line that is fitted to the measured shifts of 11 sites. Four of those are complex ions, which we calculated in salts of our own choice. We haven't compared this nucleus's calculated couplings with measured ones.", "Where the asymmetry is near 1, the signs and Vzz's axis say little."], "values": {"sites": {"Ru1": {"isomer_shift_mm_per_s": 0.05, "quadrupole_coupling_mm_per_s": 0.19, "Vzz_1e21_V_per_m2": 2.45, "asymmetry": 0.84, "Vzz_axis": "along c"}, "Ru2": {"isomer_shift_mm_per_s": 0.03, "quadrupole_coupling_mm_per_s": 0.08, "Vzz_1e21_V_per_m2": 1.08, "asymmetry": 0.52, "Vzz_axis": "along a"}}, "mean_isomer_shift_mm_per_s": 0.04}, "structure": {"cell": {"a": 3.076, "b": 4.406, "c": 8.883}, "sites": [["Ti", "1a", 0, 0, 0], ["Ti", "1c", 0, 0, 0.5], ["Ti", "2r", 0, 0.5, 0.2621], ["Nb", "1f", 0.5, 0.5, 0], ["Ru", "1h", 0.5, 0.5, 0.5], ["Ru", "2s", 0.5, 0, 0.2558]], "relaxed_in": "r²SCAN", "starting_structure": "a calculated one from the Alexandria database"}, "ground_state": {"method": "r²SCAN", "program": "dft", "energy_above_hull_meV_per_atom": 62, "magnetic_order": "none"}, "notes_on_the_results": {"notes": ["By Löwdin's projections, Ru1's d orbitals hold 7.44 electrons, and dxy + dx²−y² − (dxz + dyz)/2 − dz² is 0.00, with z along the axis of Vzz; Ru2's d orbitals hold 7.42 electrons, and dxy + dx²−y² − (dxz + dyz)/2 − dz² is 0.00, with z along the axis of Vzz. These counts move charge from anions to cations, so they compare only between sites with like neighbours, and to about 0.03 electron. A positive imbalance makes Vzz more positive, but uneven p orbitals, which aren't counted, often outweigh it."]}, "run_times": {"this_property": ["r²SCAN single point with electric field gradients, 2 runs (8 atoms): 16 s (1,500 k-points) and 28 s (3,332 k-points) on 16 vCPUs (AMD EPYC).", "r²SCAN single point (8 atoms, 704 k-points): 30 s on 4 vCPUs (AMD EPYC).", "Together these used 14 vCPU-minutes."]}}